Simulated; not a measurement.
{"material": "amorphous Hf₀.₆Nb₀.₄O₂.₂ on SiGe₃", "family": "amorphous insulators on silicon, germanium and other cubic channels", "design": {"channel": "SiGe3", "host": "Hf", "guest": "Nb", "share": 0.4, "nitrogen": 0}, "what": "one cell of amorphous Hf₀.₆Nb₀.₄O₂.₂", "formula": "Hf18Nb12O66", "method": "Quenched from the melt with the learned potential PET-MAD, which also gave the vibrations, and relaxed with its cell in r²SCAN (our DFT code). The gap with vibrations is from one snapshot, so its difference from the gap at rest is noisy. A gap is at Γ. It passes over one filled level for every 20 anions, and up to as many empty ones that are spread over fewer than ten atoms. The optical permittivity is from r²SCAN in VASP.", "check_against_measurements": {"summary": "This method failed its check, against internal photoemission from one group on 12 channels and photoemission from seven groups on silicon. Between channels, a change in the insulator's conduction edge over the channel's valence edge was 0.68 eV off (root mean square), where 0.5 was allowed and predicting no change gives 0.70. A change of insulator was 0.69 eV off for electrons, against 0.64, and 0.87 for holes, against 0.92. Without silica, both were about twice as far off as predicting no change. Against internal photoemission, the conduction edges of insulators other than silica lay 0.5 eV too low on silicon, on average, and 0.5 eV too high on germanium. Barriers for holes were 0.7 eV too high on average, and Al₂O₃'s and HfO₂'s on silicon 0.9 to 2.3 eV too high. Nine of the alloy channels weren't compared, SiGe among them. The channel's gap, which the barrier for electrons subtracts, is unchecked, as are the density, the permittivity and the bonds.", "properties": {}}, "caveats": ["By our own rule, a cell is partly crystallised if its cations' strongest Bragg peak is over half a perfect crystal's. Glassy ones have 0.15 to 0.4 of it, and some lie between.", "The hybrid's gaps of these glasses can miss those of real films by about 2 eV either way. Silica's is 9.9 eV against a measured 8.9 (Afanas'ev and Stesmans, 2000)."], "quench_ps": 13.8, "partly_crystallised": false, "density_g_cm3": 6.32, "optical_permittivity_zz": 3.964, "gap_ev": {"r2scan": 3.597, "hse06": 4.674, "dielectric_dependent_pbe0": 5.465, "dielectric_dependent_pbe0_with_vibrations": 5.525}, "cations": {"Hf": {"anions_around": 6.111, "median_bond_angstrom": 2.099}, "Nb": {"anions_around": 5.417, "median_bond_angstrom": 1.941}}, "largest_force_left_ev_angstrom": 0.099, "structure_from_learned_potential": {"lattice_angstrom": [[11.39, 0.0, 0.0], [0.0, 11.39, 0.0], [0.0, 0.0, 11.39]], "sites_fractional": [["Nb", 0.2296, 0.9883, 0.0195], ["Hf", 0.4396, 0.2742, 0.8694], ["O", 0.184, 0.1146, 0.6493], ["Hf", 0.5849, 0.151, 0.1447], ["O", 0.8595, 0.2345, 0.3217], ["O", 0.81, 0.4876, 0.7362], ["O", 0.1044, 0.3131, 0.9227], ["Hf", 0.5673, 0.5674, 0.8289], ["O", 0.223, 0.001, 0.1835], ["O", 0.8752, 0.906, 0.2093], ["O", 0.8662, 0.7615, 0.6387], ["O", 0.5003, 0.5531, 0.3517], ["Hf", 0.2371, 0.9469, 0.6592], ["O", 0.3234, 0.791, 0.7313], ["O", 0.4298, 0.091, 0.2487], ["O", 0.4571, 0.6565, 0.9308], ["O", 0.2826, 0.1425, 0.4261], ["O", 0.1726, 0.7447, 0.9456], ["O", 0.9398, 0.0268, 0.5768], ["O", 0.1413, 0.6847, 0.5741], ["Hf", 0.6816, 0.2231, 0.4158], ["O", 0.4337, 0.8825, 0.3712], ["Nb", 0.3225, 0.7432, 0.8902], ["O", 0.4922, 0.1559, 0.7557], ["Nb", 0.7454, 0.9132, 0.3043], ["O", 0.6823, 0.0465, 0.0477], ["Nb", 0.4014, 0.2312, 0.3355], ["O", 0.796, 0.8764, 0.4543], ["O", 0.1878, 0.9043, 0.4955], ["O", 0.3156, 0.392, 0.951], ["Hf", 0.5094, 0.7265, 0.3695], ["Nb", 0.862, 0.5422, 0.8852], ["Nb", 0.0203, 0.1983, 0.3314], ["Nb", 0.8492, 0.1331, 0.6642], ["O", 0.0192, 0.7079, 0.1637], ["O", 0.9328, 0.6866, 0.9047], ["O", 0.0685, 0.8598, 0.7051], ["Nb", 0.0461, 0.555, 0.204], ["O", 0.0626, 0.2682, 0.1892], ["O", 0.5456, 0.399, 0.8288], ["O", 0.615, 0.7055, 0.5005], ["Hf", 0.5425, 0.0681, 0.6221], ["Hf", 0.813, 0.0693, 0.9372], ["Nb", 0.8705, 0.313, 0.1232], ["O", 0.5202, 0.1625, 0.473], ["O", 0.3392, 0.6822, 0.4638], ["O", 0.9681, 0.509, 0.528], ["Hf", 0.1288, 0.1691, 0.8169], ["O", 0.0462, 0.037, 0.3241], ["O", 0.1418, 0.4858, 0.0957], ["O", 0.4823, 0.208, 0.0226], ["O", 0.7153, 0.2844, 0.1245], ["O", 0.0181, 0.7889, 0.3889], ["Nb", 0.9491, 0.4273, 0.6525], ["Nb", 0.7038, 0.7817, 0.6182], ["O", 0.6409, 0.9223, 0.657], ["O", 0.7174, 0.1168, 0.5532], ["O", 0.2854, 0.2766, 0.7611], ["O", 0.1746, 0.9893, 0.847], ["O", 0.4717, 0.5555, 0.6459], ["O", 0.238, 0.1513, 0.987], ["Hf", 0.0521, 0.8812, 0.22], ["O", 0.5599, 0.2767, 0.2873], ["Hf", 0.978, 0.8589, 0.5491], ["Hf", 0.2122, 0.3215, 0.0721], ["O", 0.3768, 0.3477, 0.4771], ["O", 0.0715, 0.9228, 0.0411], ["O", 0.6545, 0.3762, 0.4926], ["O", 0.0243, 0.5043, 0.7924], ["O", 0.3574, 0.8918, 0.9787], ["O", 0.89, 0.4183, 0.9948], ["O", 0.7361, 0.1153, 0.786], ["O", 0.9085, 0.1741, 0.0461], ["O", 0.6809, 0.0667, 0.2978], ["O", 0.2154, 0.816, 0.2869], ["Hf", 0.2277, 0.2758, 0.5715], ["Hf", 0.2961, 0.9749, 0.3521], ["Hf", 0.51, 0.4645, 0.4959], ["O", 0.7079, 0.5694, 0.933], ["O", 0.6505, 0.6932, 0.7392], ["O", 0.8688, 0.282, 0.6042], ["O", 0.6376, 0.7968, 0.2664], ["O", 0.395, 0.9815, 0.6034], ["O", 0.9578, 0.1322, 0.8039], ["O", 0.2736, 0.5883, 0.8105], ["Hf", 0.1894, 0.4294, 0.8108], ["Hf", 0.0231, 0.8344, 0.8757], ["O", 0.093, 0.277, 0.4529], ["Hf", 0.301, 0.6192, 0.6366], ["O", 0.9156, 0.4596, 0.2217], ["Nb", 0.1752, 0.7101, 0.4166], ["O", 0.1419, 0.5663, 0.3401], ["O", 0.3083, 0.3056, 0.2224], ["O", 0.0847, 0.3134, 0.6899], ["O", 0.2364, 0.4578, 0.6271], ["O", 0.8766, 0.9189, 0.8978]]}, "structure_after_r2scan": {"lattice_angstrom": [[11.757, 0.029, 0.109], [0.029, 11.165, -0.162], [0.109, -0.162, 10.779]], "sites_fractional": [["Nb", 0.232, 0.9838, 0.0309], ["Hf", 0.421, 0.2677, 0.8745], ["O", 0.1909, 0.113, 0.6436], ["Hf", 0.5819, 0.15, 0.1497], ["O", 0.8429, 0.2755, 0.3267], ["O", 0.8198, 0.4287, 0.7221], ["O", 0.0937, 0.3092, 0.9321], ["Hf", 0.5573, 0.56, 0.8123], ["O", 0.2286, 0.0079, 0.2084], ["O", 0.8913, 0.9384, 0.2366], ["O", 0.8466, 0.728, 0.5898], ["O", 0.5107, 0.5653, 0.2938], ["Hf", 0.304, 0.9789, 0.6633], ["O", 0.3404, 0.8033, 0.7369], ["O", 0.4438, 0.0867, 0.2597], ["O", 0.4601, 0.6567, 0.9313], ["O", 0.3019, 0.1451, 0.4429], ["O", 0.1937, 0.7958, 0.9869], ["O", 0.914, 0.9726, 0.5958], ["O", 0.1337, 0.6908, 0.5792], ["Hf", 0.6733, 0.2561, 0.4199], ["O", 0.4522, 0.839, 0.3092], ["Nb", 0.3354, 0.7567, 0.9048], ["O", 0.4386, 0.1115, 0.7456], ["Nb", 0.738, 0.9327, 0.2479], ["O", 0.6964, 0.0277, 0.0767], ["Nb", 0.4004, 0.2415, 0.3448], ["O", 0.7031, 0.8438, 0.3948], ["O", 0.2414, 0.8971, 0.5126], ["O", 0.309, 0.3865, 0.9698], ["Hf", 0.5745, 0.7278, 0.3004], ["Nb", 0.8557, 0.5118, 0.8803], ["Nb", 0.0051, 0.2374, 0.3716], ["Nb", 0.856, 0.1116, 0.6615], ["O", 0.0215, 0.7535, 0.1565], ["O", 0.9415, 0.6332, 0.9792], ["O", 0.0343, 0.811, 0.7754], ["Nb", 0.0198, 0.5827, 0.1548], ["O", 0.0431, 0.2967, 0.211], ["O", 0.5278, 0.3854, 0.8182], ["O", 0.5853, 0.6773, 0.4828], ["Hf", 0.5598, 0.0729, 0.6179], ["Hf", 0.8221, 0.0577, 0.9513], ["Nb", 0.8595, 0.3103, 0.1401], ["O", 0.5249, 0.1915, 0.4902], ["O", 0.3193, 0.6331, 0.4581], ["O", 0.9636, 0.4936, 0.5048], ["Hf", 0.1286, 0.1612, 0.8208], ["O", 0.0402, 0.08, 0.3555], ["O", 0.1273, 0.4995, 0.0584], ["O", 0.4867, 0.1834, 0.0112], ["O", 0.71, 0.2788, 0.1197], ["O", 0.0386, 0.8149, 0.4118], ["Nb", 0.9615, 0.4084, 0.636], ["Nb", 0.691, 0.769, 0.5826], ["O", 0.6518, 0.9189, 0.6408], ["O", 0.7213, 0.1489, 0.5636], ["O", 0.276, 0.2792, 0.772], ["O", 0.2129, 0.9971, 0.8398], ["O", 0.4521, 0.5669, 0.6549], ["O", 0.2259, 0.1549, 0.0044], ["Hf", 0.0644, 0.9174, 0.2546], ["O", 0.5517, 0.289, 0.2819], ["Hf", 0.9929, 0.8067, 0.5998], ["Hf", 0.192, 0.3222, 0.0906], ["O", 0.3761, 0.37, 0.4744], ["O", 0.0685, 0.9591, 0.0593], ["O", 0.6339, 0.4165, 0.4861], ["O", 0.0133, 0.5111, 0.7814], ["O", 0.3757, 0.9034, 0.9943], ["O", 0.872, 0.3824, 0.9738], ["O", 0.7432, 0.0982, 0.7934], ["O", 0.9086, 0.1653, 0.0698], ["O", 0.6779, 0.0851, 0.3076], ["O", 0.2251, 0.814, 0.2873], ["Hf", 0.2402, 0.2823, 0.5791], ["Hf", 0.3402, 0.9587, 0.3628], ["Hf", 0.4961, 0.5131, 0.4669], ["O", 0.7069, 0.5575, 0.907], ["O", 0.6455, 0.6825, 0.7159], ["O", 0.9236, 0.2391, 0.5605], ["O", 0.669, 0.8023, 0.1643], ["O", 0.4406, 0.9746, 0.5376], ["O", 0.9588, 0.119, 0.8065], ["O", 0.2497, 0.612, 0.8374], ["Hf", 0.1757, 0.439, 0.8337], ["Hf", 0.01, 0.803, 0.9556], ["O", 0.1199, 0.3127, 0.4549], ["Hf", 0.288, 0.629, 0.6481], ["O", 0.8961, 0.4883, 0.1913], ["Nb", 0.1801, 0.702, 0.4022], ["O", 0.1108, 0.5834, 0.3036], ["O", 0.3013, 0.3007, 0.229], ["O", 0.0897, 0.3086, 0.698], ["O", 0.2303, 0.4644, 0.6492], ["O", 0.8695, 0.8953, 0.9449]]}, "run_times": ["r²SCAN and HSE06 on the channel's crystal in our DFT code (8 atoms): 227 s on 16 vCPUs (AMD EPYC).", "melt, quench and vibrations of the glass with PET-MAD, 6 runs (96 atoms): 1,964 to 2,461 s each on 4 vCPUs (AMD EPYC).", "r²SCAN relaxation of the glass in our DFT code, 6 runs (96 atoms): 124 to 821 s each on 16 vCPUs (AMD EPYC).", "levels of the glass in our DFT code, once with HSE06 and twice with dielectric-dependent PBE0, 6 runs (96 atoms): 454 to 756 s each on 16 vCPUs (AMD EPYC, Intel Xeon).", "melt and quench of the insulator on the channel with PET-MAD, 10 runs (216 atoms): 1,114 to 1,412 s each on 16 vCPUs (AMD EPYC).", "r²SCAN relaxation of the stack in our DFT code, 10 runs (216 atoms): 258 to 770 s each on 16 vCPUs (AMD EPYC, Intel Xeon)."]}